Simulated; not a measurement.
{"formula": "Zr3Pd4", "space_group": "R-3", "property": "electron–phonon coupling and superconductivity", "method": {"name": "An attempt at harmonic phonons and their coupling to the electrons by linear response in r²SCAN, without spin–orbit coupling, and then at the isotropic Eliashberg equations, with an assumed μ* of 0.13, the conventional value (arXiv:cond-mat/9604124), which we take at the phonons' root mean square energy", "program": "dft", "known_error": "In our tests, several metals that have been made had an imaginary phonon in PBEsol, and of the 48 that didn't, three had one in r²SCAN."}, "notes": ["The DFT code relaxed the crystal again in r²SCAN, where its volume is the same. Linear response gave its harmonic phonons and their coupling to the electrons, on a mesh that stands for a supercell 12 Å wide. The electrons' smearing of 0.4 eV, with which the phonons were calculated, can hide a weak charge-density wave. For the sums over the Fermi surface, the phonons and their coupling were interpolated onto a much denser mesh."], "caution": "Some of these results are doubtful; see the notes after them.", "values": {"electron_phonon_coupling_lambda": null, "superconducting_temperature_K": null}, "structure": {"cell": {"a": 12.562, "c": 5.549}, "sites": [["Zr", "18f", 0.0426, 0.2164, 0.2236], ["Pd", "3a", 0, 0, 0], ["Pd", "3b", 0, 0, 0.5], ["Pd", "18f", 0.054, 0.2695, 0.7078]], "relaxed_in": "r²SCAN", "starting_structure": "a calculated one from the Materials Project"}, "ground_state": {"method": "r²SCAN", "program": "dft", "energy_above_hull_meV_per_atom": 19, "magnetic_order": "none"}, "notes_on_the_results": {"notes": ["No value is given. Its phonons are real at the calculated wavevectors but come out imaginary between them, as they do in a crystal that is nearly unstable, or on a mesh that is too coarse. No larger mesh was tried, by our limits on a calculation's memory and time.", "The run's numbers follow all the same. They may be far off.", "Coupling: λ = 0.77, with 0.55 states per eV per atom at r²SCAN's Fermi level. The phonons that couple have a logarithmic mean of 5.4 meV and a root mean square of 9.9 meV, so λ⟨ω²⟩ = 75 meV². That product goes inversely as the mass of the atoms that move, so it weighs light atoms most, and compares the strength of scattering only between crystals of like masses. The highest phonon is 24.5 meV.", "Phonons under 4.3 meV give half of λ. By wavevector, the 43% of the zone that couples most strongly gives half. The three lowest of the 42 branches give 55%. By the atoms that move, Zr gives 0.25 and Pd gives 0.52.", "Transition: the isotropic Eliashberg equations give 1.8 K with an assumed repulsion of μ* = 0.13 at the phonons' root mean square energy, 2.4 K with 0.10 and 1.3 K with 0.16. McMillan's formula gives 2.2 K, and Allen and Dynes's 2.3 K.", "The anisotropic equations, which let the gap vary over the Fermi surface as it can in a clean crystal, and follow the density of states away from the Fermi level, give 1.9 K. At a quarter of that temperature, the middle 90% of the states at the Fermi level have gaps of 0.22 to 0.35 meV, a spread of 45% of their mean.", "The coupling makes the electrons 1 + λ = 1.77 times as heavy, and with that their heat capacity over the temperature is γ = 16.10 mJ/(mol K²) per formula unit. The bands alone give a plasma energy of E = 2.7 eV and a Fermi speed of v = 0.31 × 10⁶ m/s, in the mean over directions. Without defects, the London penetration depth is then ħc√(1 + λ)/E = 96 nm. Mitrović's fit gives a superconducting gap of Δ = 0.285 meV for the isotropic transition, and so a coherence length of ħv/(πΔ(1 + λ)) = 128 nm.", "With an eighth of the points on the mesh for the Fermi surface, λ comes out 2% higher, and the transition within 0.1 K. The full mesh's density of states is within 3% of the converged one. The phonons' own mesh wasn't refined. The phonons were calculated directly at none of the wavevectors that would double the primitive cell, so an instability there could be missed. The usual correction of the interpolated phonons, from a finer mesh of k-points, couldn't be had, so they are interpolated plainly, which can put λ a fifth or more off."]}, "run_times": {"this_property": ["r²SCAN single point (14 atoms, 54 k-points): 10 s on 4 vCPUs (AMD EPYC).", "r²SCAN single point (14 atoms, 432 k-points): 13 s on 16 vCPUs (Intel Xeon).", "r²SCAN relaxation (14 atoms, 175 k-points, 3 steps): 12 s on 16 vCPUs (AMD EPYC).", "r²SCAN DFPT electron–phonon coupling with its ground state, Boltzmann resistivity and Eliashberg equations (14 atoms, 135 k-points, 5-point q-mesh, 2,560-point fine k- and q-mesh): 95 min on 60 vCPUs (Intel Xeon).", "Together these used 95 vCPU-hours."]}}